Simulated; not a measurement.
{"formula": "Pd6Au3Al", "space_group": "P2_1/m", "property": "electric field gradients and quadrupole couplings", "method": {"name": "r²SCAN", "program": "our DFT code", "known_error": "These runs use's own PAW data, which differ from the ground state's."}, "notes": ["The gradients are for atoms at rest. Vzz is the tensor's principal value of largest size. A coupling is the size of eQVzz/h, for the isotope's tabulated quadrupole moment Q (Stone, IAEA, INDC(NDS)-0833, 2021). A site's number counts its element's sites in the structure's order.", "Spin–orbit coupling is left out, which can move the gradients at and beside Au. In our tests it moved some heavy elements' by next to nothing, and Bi's in Bi₂Se₃ by over half."], "caution": "Some of these results are doubtful; see the notes after them.", "structure": {"cell": {"a": 8.529, "b": 4.073, "c": 8.965, "beta": 94.15}, "sites": [["Pd", "2e", 0.0456, 0.25, 0.3899], ["Pd", "2e", 0.154, 0.25, 0.6908], ["Pd", "2e", 0.2151, 0.25, 0.9904], ["Pd", "2e", 0.4509, 0.25, 0.5991], ["Pd", "2e", 0.6578, 0.25, 0.1995], ["Pd", "2e", 0.8792, 0.25, 0.8265], ["Au", "2e", 0.3438, 0.25, 0.2898], ["Au", "2e", 0.5537, 0.25, 0.9034], ["Au", "2e", 0.7533, 0.25, 0.5076], ["Al", "2e", 0.9382, 0.25, 0.1202]], "relaxed_in": "r²SCAN", "starting_structure": "a calculated one from the Alexandria database"}, "values": {"sites": {"Pd1": {"Vzz_1e21_V_per_m2": 3.32, "asymmetry": 0.07, "isotope": "105Pd", "quadrupole_coupling_size_MHz": 53.0, "highest_NQR_line_MHz": 15.9}, "Pd2": {"Vzz_1e21_V_per_m2": -1.54, "asymmetry": 0.3, "isotope": "105Pd", "quadrupole_coupling_size_MHz": 24.7, "highest_NQR_line_MHz": 7.27}, "Pd3": {"Vzz_1e21_V_per_m2": -3.83, "asymmetry": 0.78, "isotope": "105Pd", "quadrupole_coupling_size_MHz": 61.1, "highest_NQR_line_MHz": 16.8}, "Pd4": {"Vzz_1e21_V_per_m2": 0.97, "asymmetry": 0.13, "isotope": "105Pd", "quadrupole_coupling_size_MHz": 15.5, "highest_NQR_line_MHz": 4.63}, "Pd5": {"Vzz_1e21_V_per_m2": 2.57, "asymmetry": 0.46, "isotope": "105Pd", "quadrupole_coupling_size_MHz": 41.0, "highest_NQR_line_MHz": 11.9}, "Pd6": {"Vzz_1e21_V_per_m2": 3.71, "asymmetry": 0.84, "isotope": "105Pd", "quadrupole_coupling_size_MHz": 59.2, "highest_NQR_line_MHz": 16.1}, "Au1": {"Vzz_1e21_V_per_m2": -0.71, "asymmetry": 0.22, "Vzz_axis": "at 46° to its shortest bond (to Pd)", "isotope": "197Au", "quadrupole_coupling_size_MHz": 9.46, "highest_NQR_line_MHz": 4.76}, "Au2": {"Vzz_1e21_V_per_m2": 3.56, "asymmetry": 0.74, "Vzz_axis": "towards a neighbouring Pd", "isotope": "197Au", "quadrupole_coupling_size_MHz": 47.1, "highest_NQR_line_MHz": 25.6}, "Au3": {"Vzz_1e21_V_per_m2": 3.35, "asymmetry": 0.07, "Vzz_axis": "towards a neighbouring Pd", "isotope": "197Au", "quadrupole_coupling_size_MHz": 44.3, "highest_NQR_line_MHz": 22.2}, "Al": {"Vzz_1e21_V_per_m2": 0.66, "asymmetry": 0.62, "isotope": "27Al", "quadrupole_coupling_size_MHz": 2.34, "highest_NQR_line_MHz": 0.659}}}, "ground_state": {"method": "r²SCAN", "program": "our DFT code", "energy_above_hull_meV_per_atom": 1, "magnetic_order": "none"}, "notes_on_the_results": {"notes": ["By Löwdin's projections in our DFT code, Au1's d orbitals hold 9.73 electrons, and dxy + dx²−y² − (dxz + dyz)/2 − dz² is +0.01, with z along the axis of Vzz; Au2's d orbitals hold 9.73 electrons, and dxy + dx²−y² − (dxz + dyz)/2 − dz² is −0.01, with z along the axis of Vzz; Au3's d orbitals hold 9.72 electrons, and dxy + dx²−y² − (dxz + dyz)/2 − dz² is −0.01, with z along the axis of Vzz. These counts move charge from anions to cations, so they compare only between sites with like neighbours, and to about 0.03 electron. A positive imbalance makes Vzz more positive, but uneven p orbitals, which aren't counted, often outweigh it.", "The gradient at Pd1, Pd2, Pd3, Pd4, Pd5 and Pd6 is what is left of large parts that cancel. In our repeats of gradients over 0.3 × 10²¹ V/m² that passed our other checks, our DFT code's and VASP's sizes differed by over a quarter at 3 of 36 sites of Pd.", "The gradient at Au1, Au2 and Au3 is less sure than the known error says. Those of linear gold(I) were 11 to 38% too small, and those of square-planar gold(III) up to 1.9 mm/s off, most of all where the measured one is near zero.", "At Pd1, Pd2, Pd3, Pd4, Pd5, Pd6 and Al, a coarser mesh of k-points may change the gradient by up to a quarter, or by 0.04 × 10²¹ V/m² where it is small.", "Where the asymmetry is near 1, Vzz's sign and axis say little."]}, "run_times": {"this_property": ["Our DFT code, r²SCAN single point with electric field gradients (20 atoms, 616 k-points): 2.1 min on 16 vCPUs (Intel Xeon).", "Our DFT code, r²SCAN single point with electric field gradients on a coarser k-mesh as a check (20 atoms, 300 k-points): 36 s on 16 vCPUs (Intel Xeon).", "Our DFT code, r²SCAN single point (20 atoms, 300 k-points): 39 s on 16 vCPUs (Intel Xeon).", "Together these used 54 vCPU-minutes."]}}